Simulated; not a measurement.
{"series": "Wet etching by HF, with 2 further water molecules: Ge(SiH₃)–SiH₃, with H or OH on the centre", "what_changes": "the number of OH groups on the centre", "about": "These values are gathered from the members' own records, and the series may have further members that aren't given here. A pair of members is compared in the methods that have both. The methods disagree on it if two put it in opposite orders, each by more than any stated margin, and it's otherwise too close to tell if one is within that margin. Signs are counted likewise. A percentage is null where the mean size is within the margin. Agreement between methods doesn't show that they're right.", "quantities": [{"quantity": "the free-energy barrier at 25 °C, in kJ/mol, as the largest rise from the separate reactants, their complex or an intermediate", "methods_and_checks": ["Each cluster is a free molecule, whose name gives the bond that breaks after a dash, or as atoms 1 and 2 of its SMILES, and one step's rate isn't a film's etch rate. The functionals' values are def2-TZVPD single points by PySCF 2.15.1, in SMD water unless another continuum is named, on B3LYP-D4's structures, which a learned potential proposed, and with B3LYP-D4's vibrations. Any CCSD(T) is Psi4 1.11's DLPNO, with MP2's correction to the basis limit and ωB97M-V's solvation. The separate reactants are the cluster alone, and the etchant with its waters, each at 1 mol/L but for water, which is pure. Every method's barrier is along the path whose top is the lowest found by ωB97M-V, though it may start from a minimum beside that path, and every method's highest free energy is on that same path, which needn't be the lowest by the other methods. These calculations missed their check against measurements. ωB97M-V's barriers are 13 kJ/mol (17%) off on average for molecules in water, and order 49 of 53 clearly different pairs rightly, but its differences are about as far off as the measured ones are large. Against films' etch rates it's 27 kJ/mol (30%) off for Si, Ge and their compounds, and 44 (54%) too low for metals' oxides. It orders only 24 of 35 clear pairs of films rightly, and wrongly makes nitride faster than silica in dilute HF, and Ge slower than Si in H₂O₂."], "members": [{"member": "GeH₂(SiH₃)–SiH₃", "note": "Direct.", "ωB97M-V": 190.6, "PBE0-D3(BJ)": 187.4, "r²SCAN-D4": 181.9, "LC-ωPBE-D3(BJ)": 199.3, "CCSD(T)": 212.5, "ωB97M-V in C-PCM": 210.2}, {"member": "Ge(SiH₃)(OH)₂–SiH₃", "note": "Direct.", "ωB97M-V": 157.8, "PBE0-D3(BJ)": 157.2, "r²SCAN-D4": 148.2, "LC-ωPBE-D3(BJ)": 174.0, "ωB97M-V in C-PCM": 171.1}], "agreement": {"margin": 4.0, "all methods": {"on_each_member's_sign": {"agree": 2, "disagree": 0}, "on_each_pair's_order": {"agree": 1, "disagree": 0}}, "PBE0-D3(BJ) against ωB97M-V": {"on_each_member's_sign": {"agree": 2, "disagree": 0}, "on_each_pair's_order": {"agree": 1, "disagree": 0}, "mean_difference": -1.9, "mean_absolute_difference_as_percent_of_the_mean_size": 1.1, "mean_absolute_difference_in_changes_between_members_as_percent_of_their_mean_size": 7.9}, "r²SCAN-D4 against ωB97M-V": {"on_each_member's_sign": {"agree": 2, "disagree": 0}, "on_each_pair's_order": {"agree": 1, "disagree": 0}, "mean_difference": -9.15, "mean_absolute_difference_as_percent_of_the_mean_size": 5.3, "mean_absolute_difference_in_changes_between_members_as_percent_of_their_mean_size": 2.7}, "LC-ωPBE-D3(BJ) against ωB97M-V": {"on_each_member's_sign": {"agree": 2, "disagree": 0}, "on_each_pair's_order": {"agree": 1, "disagree": 0}, "mean_difference": 12.5, "mean_absolute_difference_as_percent_of_the_mean_size": 7.1, "mean_absolute_difference_in_changes_between_members_as_percent_of_their_mean_size": 22.9}, "ωB97M-V in C-PCM against ωB97M-V": {"on_each_member's_sign": {"agree": 2, "disagree": 0}, "on_each_pair's_order": {"agree": 1, "disagree": 0}, "mean_difference": 16.4, "mean_absolute_difference_as_percent_of_the_mean_size": 9.4, "mean_absolute_difference_in_changes_between_members_as_percent_of_their_mean_size": 19.2}}}, {"quantity": "the path's highest free energy above the separate reactants at 25 °C, in kJ/mol", "methods_and_checks": ["Each cluster is a free molecule, whose name gives the bond that breaks after a dash, or as atoms 1 and 2 of its SMILES, and one step's rate isn't a film's etch rate. The functionals' values are def2-TZVPD single points by PySCF 2.15.1, in SMD water unless another continuum is named, on B3LYP-D4's structures, which a learned potential proposed, and with B3LYP-D4's vibrations. Any CCSD(T) is Psi4 1.11's DLPNO, with MP2's correction to the basis limit and ωB97M-V's solvation. The separate reactants are the cluster alone, and the etchant with its waters, each at 1 mol/L but for water, which is pure. Every method's barrier is along the path whose top is the lowest found by ωB97M-V, though it may start from a minimum beside that path, and every method's highest free energy is on that same path, which needn't be the lowest by the other methods. These calculations missed their check against measurements. ωB97M-V's barriers are 13 kJ/mol (17%) off on average for molecules in water, and order 49 of 53 clearly different pairs rightly, but its differences are about as far off as the measured ones are large. Against films' etch rates it's 27 kJ/mol (30%) off for Si, Ge and their compounds, and 44 (54%) too low for metals' oxides. It orders only 24 of 35 clear pairs of films rightly, and wrongly makes nitride faster than silica in dilute HF, and Ge slower than Si in H₂O₂."], "members": [{"member": "GeH₂(SiH₃)–SiH₃", "ωB97M-V": 190.6, "PBE0-D3(BJ)": 187.4, "r²SCAN-D4": 181.9, "LC-ωPBE-D3(BJ)": 199.3, "CCSD(T)": 212.5, "ωB97M-V in C-PCM": 210.2}, {"member": "Ge(SiH₃)(OH)₂–SiH₃", "ωB97M-V": 157.8, "PBE0-D3(BJ)": 157.2, "r²SCAN-D4": 148.2, "LC-ωPBE-D3(BJ)": 174.0, "ωB97M-V in C-PCM": 171.1}], "agreement": {"margin": 4.0, "all methods": {"on_each_member's_sign": {"agree": 2, "disagree": 0}, "on_each_pair's_order": {"agree": 1, "disagree": 0}}, "PBE0-D3(BJ) against ωB97M-V": {"on_each_member's_sign": {"agree": 2, "disagree": 0}, "on_each_pair's_order": {"agree": 1, "disagree": 0}, "mean_difference": -1.9, "mean_absolute_difference_as_percent_of_the_mean_size": 1.1, "mean_absolute_difference_in_changes_between_members_as_percent_of_their_mean_size": 7.9}, "r²SCAN-D4 against ωB97M-V": {"on_each_member's_sign": {"agree": 2, "disagree": 0}, "on_each_pair's_order": {"agree": 1, "disagree": 0}, "mean_difference": -9.15, "mean_absolute_difference_as_percent_of_the_mean_size": 5.3, "mean_absolute_difference_in_changes_between_members_as_percent_of_their_mean_size": 2.7}, "LC-ωPBE-D3(BJ) against ωB97M-V": {"on_each_member's_sign": {"agree": 2, "disagree": 0}, "on_each_pair's_order": {"agree": 1, "disagree": 0}, "mean_difference": 12.5, "mean_absolute_difference_as_percent_of_the_mean_size": 7.1, "mean_absolute_difference_in_changes_between_members_as_percent_of_their_mean_size": 22.9}, "ωB97M-V in C-PCM against ωB97M-V": {"on_each_member's_sign": {"agree": 2, "disagree": 0}, "on_each_pair's_order": {"agree": 1, "disagree": 0}, "mean_difference": 16.4, "mean_absolute_difference_as_percent_of_the_mean_size": 9.4, "mean_absolute_difference_in_changes_between_members_as_percent_of_their_mean_size": 19.2}}}, {"quantity": "the free energy of the whole reaction with the neutral reagent, between separate molecules with no explicit water at 25 °C, in kJ/mol", "methods_and_checks": ["Each cluster is a free molecule, whose name gives the bond that breaks after a dash, or as atoms 1 and 2 of its SMILES, and one step's rate isn't a film's etch rate. The functionals' values are def2-TZVPD single points by PySCF 2.15.1, in SMD water unless another continuum is named, on B3LYP-D4's structures, which a learned potential proposed, and with B3LYP-D4's vibrations. Any CCSD(T) is Psi4 1.11's DLPNO, with MP2's correction to the basis limit and ωB97M-V's solvation. The separate reactants are the cluster alone, and the etchant with its waters, each at 1 mol/L but for water, which is pure.", "Against eight measured equilibria, ωB97M-V's net reactions are 28 kJ/mol (109%) too favourable for the four in which HF replaces a borate's OH, and 6 (47%) off on average for the rest.", "Against the NBS tables (Wagman et al., J. Phys. Chem. Ref. Data 11, Suppl. 2, 1982), ωB97M-V in SMD hydrates a lone HF 14 kJ/mol (43%) too weakly, and a water 4 kJ/mol (16%) too strongly, which by itself makes the side with HF too high."], "members": [{"member": "GeH₂(SiH₃)–SiH₃", "ωB97M-V": -35.2, "PBE0-D3(BJ)": -17.0, "r²SCAN-D4": -30.0, "LC-ωPBE-D3(BJ)": -25.3, "CCSD(T)": -23.0, "ωB97M-V in C-PCM": -32.1}, {"member": "Ge(SiH₃)(OH)₂–SiH₃", "ωB97M-V": -73.9, "PBE0-D3(BJ)": -56.6, "r²SCAN-D4": -72.8, "LC-ωPBE-D3(BJ)": -64.5, "CCSD(T)": -65.0, "ωB97M-V in C-PCM": -73.4}], "agreement": {"margin": 4.0, "all methods": {"on_each_member's_sign": {"agree": 2, "disagree": 0}, "on_each_pair's_order": {"agree": 1, "disagree": 0}}, "PBE0-D3(BJ) against ωB97M-V": {"on_each_member's_sign": {"agree": 2, "disagree": 0}, "on_each_pair's_order": {"agree": 1, "disagree": 0}, "mean_difference": 17.8, "mean_absolute_difference_as_percent_of_the_mean_size": 32.5, "mean_absolute_difference_in_changes_between_members_as_percent_of_their_mean_size": 2.3}, "r²SCAN-D4 against ωB97M-V": {"on_each_member's_sign": {"agree": 2, "disagree": 0}, "on_each_pair's_order": {"agree": 1, "disagree": 0}, "mean_difference": 3.15, "mean_absolute_difference_as_percent_of_the_mean_size": 5.8, "mean_absolute_difference_in_changes_between_members_as_percent_of_their_mean_size": 10.6}, "LC-ωPBE-D3(BJ) against ωB97M-V": {"on_each_member's_sign": {"agree": 2, "disagree": 0}, "on_each_pair's_order": {"agree": 1, "disagree": 0}, "mean_difference": 9.65, "mean_absolute_difference_as_percent_of_the_mean_size": 17.7, "mean_absolute_difference_in_changes_between_members_as_percent_of_their_mean_size": 1.3}, "CCSD(T) against ωB97M-V": {"on_each_member's_sign": {"agree": 2, "disagree": 0}, "on_each_pair's_order": {"agree": 1, "disagree": 0}, "mean_difference": 10.6, "mean_absolute_difference_as_percent_of_the_mean_size": 19.3, "mean_absolute_difference_in_changes_between_members_as_percent_of_their_mean_size": 8.5}, "ωB97M-V in C-PCM against ωB97M-V": {"on_each_member's_sign": {"agree": 2, "disagree": 0}, "on_each_pair's_order": {"agree": 1, "disagree": 0}, "mean_difference": 1.8, "mean_absolute_difference_as_percent_of_the_mean_size": 3.3, "mean_absolute_difference_in_changes_between_members_as_percent_of_their_mean_size": 6.7}}}]}